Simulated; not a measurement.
{"formula": "YRh2Zn2", "space_group": "P4/mbm", "property": "electric field gradients and quadrupole couplings", "method": {"name": "r²SCAN", "program": "dft", "known_error": "In our tests on 74 crystals, 83 quadrupole couplings of various elements lay typically 10% from the measured ones, and within 25% four times in five, though small ones can be far off."}, "notes": ["The gradients are for atoms at rest. Vzz is the tensor's principal value of largest size. A coupling is the size of eQVzz/h, for the isotope's tabulated quadrupole moment Q (Stone, IAEA, INDC(NDS)-0833, 2021)."], "caution": "Some of these results are doubtful; see the notes after them.", "structure": {"cell": {"a": 7.222, "c": 3.062}, "sites": [["Y", "2a", 0, 0, 0], ["Rh", "4h", 0.1762, 0.6762, 0.5], ["Zn", "4g", 0.3806, 0.8806, 0]], "relaxed_in": "r²SCAN", "starting_structure": "a calculated one from the Alexandria database"}, "values": {"sites": {"Y": {"Vzz_1e21_V_per_m2": 13.5, "asymmetry": 0.0}, "Rh": {"Vzz_1e21_V_per_m2": -10.0, "asymmetry": 0.76}, "Zn": {"Vzz_1e21_V_per_m2": -3.6, "asymmetry": 0.17, "Vzz_axis": "at right angles to c (towards a neighbouring Zn)", "isotope": "67Zn", "quadrupole_coupling_size_MHz": 10.6, "highest_NQR_line_MHz": 3.16}}}, "ground_state": {"method": "r²SCAN", "program": "dft", "energy_above_hull_meV_per_atom": 61, "magnetic_order": "none"}, "notes_on_the_results": {"notes": ["At Y and Rh, a coarser mesh of k-points may change the gradient by up to a quarter, or by 0.04 × 10²¹ V/m² where it is small."]}, "run_times": {"this_property": ["r²SCAN single point with electric field gradients (10 atoms, 2,432 k-points): 25 s on 16 vCPUs (AMD EPYC).", "r²SCAN single point with electric field gradients (10 atoms, 1,176 k-points): 39 s on 4 vCPUs (AMD EPYC).", "Together these used 9.3 vCPU-minutes."]}}